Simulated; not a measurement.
{"material": "amorphous SiO₂/largely crystalline HfO₂ with an oxide layer of 75% La and 25% Ga", "family": "dipole layers between amorphous silica and largely crystalline hafnia", "design": {"dopant": "La", "codopant": "Ga", "share": 25}, "added_cations_1e14_per_cm2": {"Ga": 1.81, "La": 5.44}, "method": "Learned potentials made this structure. NEP89 quenched the two films, and PET-MAD relaxed them, and then, with every mass set to 25 u, melted the middle of the stack at 5000 K, held it at 3200 K for 4.5 ps, cooled it to 1400 K in 9 ps and then to 100 K, and relaxed it. r²SCAN at 500 eV (PAW, Γ point, dipole correction) then relaxed it for up to 12 steps, towards 0.12 eV/Å. Atoms tagged 0 stayed where the potentials put them, and those tagged 2 moved as one body. The undoped stacks' and crystalline oxides' values were calculated beforehand in the DFT code, with the same PAW files. A threshold shift is the vacuum step of a blank, which is the same stack with a layer of HfO₂, less this stack's.", "check_against_measurements": "This method missed its check: for six elements, differences between mean shifts were 0.32 V off, where 0.25 was allowed and predicting no change gives 0.44. That supports a large change's direction, and not its size. The other quantities are unchecked. No measured shift was compared for Ga.", "limits": "There is no silicon channel, gate metal or fixed charge, and the layer was put at the interface by hand. The potentials have no explicit long-range electrostatics. PET-MAD's energies favour large dipoles more than r²SCAN's do, so it probably exaggerates differences between layers. The slab's free faces can set its gap. The melt's height is fixed by an assumed volume for each oxide, which the added thickness mostly repeats.", "note": "This is one small glass. Its step scatters from glass to glass by 0.6 to 1.2 V, depending on the layer, so only the mean of many is a prediction. A state's shares are as the DFT code divides it among the atoms, and another division would give other shares.", "zero_of_the_shifts": "The blank only adds HfO₂ to HfO₂, which should shift nothing, yet its vacuum step lies 0.26 ± 0.05 V from that of the stack with no layer, for an unknown cause. So the zero of these shifts is unsure by about that much, and those from the blank were mostly more negative than the measured ones.", "threshold_shift_of_all_cells_V": {"mean": -0.557, "standard_error": 0.062, "cells": 128, "mean_from_the_stack_with_no_layer": -0.292}, "r2SCAN": {"vacuum_step_hafnia_less_silica_eV": -0.967, "slab_gap_eV": 3.914, "highest_filled_state_shares": {"O": 0.95, "Si": 0.0, "Hf": 0.05, "Ga": 0.0, "La": 0.0}, "lowest_empty_state_shares": {"O": 0.43, "Si": 0.01, "Hf": 0.47, "Ga": 0.01, "La": 0.08}, "threshold_shift_V": -0.957, "largest_force_left_eV_per_angstrom": 0.115, "dopants": {"Ga": {"effective_coordination_number": 3.94, "oxygen_bond_angstrom": 1.823, "share_of_its_oxygens_on_Si": 0.0, "share_of_its_oxygens_on_Hf": 0.75}, "La": {"effective_coordination_number": 5.82, "oxygen_bond_angstrom": 2.464, "share_of_its_oxygens_on_Si": 0.36, "share_of_its_oxygens_on_Hf": 0.57}}, "Si_O_Si_bridges": 43, "oxygens_on_one_Si": 10, "O_O_bonds": 0}, "structure_from_the_learned_potentials": {"cell_angstrom": [10.5, 10.5, 29.0], "elements": "O O O O O Si O Si O O O O Si O Si O Si O Si O O O O Si O Si Si Si O Si O O O Si O Si Si O Si Si O O Si O O Si O Si O O O O O O O Si Si O O O O Si O O O O O O Si O O Si O O O O Hf O Hf Hf Hf Hf O O O O O O O Hf O O O O O O Hf O Hf Hf O O O O O O Hf O O O O Hf O Hf O O O Hf O Hf O O O O Hf O O O O O Hf Hf Hf O O Hf Hf O O Hf O Hf Hf Hf Ga La O O O La O O La O La La O La O Ga O O O O", "tags": "11101000101010011001111111101001000111111101001000110011101000000100001011211122222121222121112122121111212211212121222222112212221211111211211211111111111111111111", "positions_angstrom": [[3.854, 2.056, 10.164], [2.625, 7.85, 9.955], [5.705, 5.928, 11.883], [7.817, 4.798, 7.953], [0.202, 3.988, 12.061], [1.522, 1.25, 6.202], [5.402, 3.393, 7.696], [4.64, 0.647, 6.333], [7.777, 0.32, 11.135], [2.52, 8.545, 5.382], [4.185, 4.876, 9.682], [1.077, 5.396, 6.683], [4.317, 0.67, 9.394], [9.558, 6.74, 7.914], [8.636, 4.002, 6.796], [9.516, 0.894, 9.232], [2.934, 8.078, 11.554], [3.071, 0.876, 6.088], [10.462, 2.067, 8.555], [4.058, 9.012, 12.125], [1.712, 5.195, 10.322], [7.637, 6.47, 9.973], [4.638, 1.768, 12.837], [0.246, 5.272, 10.966], [10.004, 1.364, 11.788], [2.318, 7.77, 15.832], [6.406, 9.928, 11.435], [1.106, 8.886, 6.099], [10.484, 6.627, 11.858], [4.436, 5.568, 5.701], [0.708, 10.421, 5.639], [0.666, 2.732, 9.859], [4.964, 9.688, 5.699], [10.241, 6.297, 6.494], [1.336, 2.779, 5.596], [0.001, 8.301, 12.148], [3.221, 5.193, 10.911], [9.9, 9.266, 10.963], [3.617, 2.353, 11.779], [9.316, 0.28, 10.729], [6.528, 8.409, 10.982], [9.67, 5.012, 9.835], [2.011, 4.146, 6.229], [1.572, 8.607, 12.25], [1.316, 8.785, 7.726], [4.153, 4.334, 8.18], [2.03, 1.967, 12.064], [5.995, 3.208, 6.172], [0.04, 7.7, 5.716], [4.352, 5.691, 7.322], [3.169, 6.476, 11.935], [9.877, 8.644, 13.588], [7.597, 3.036, 6.066], [9.241, 5.176, 5.827], [2.984, 10.254, 9.243], [0.636, 2.478, 11.453], [6.883, 6.88, 11.392], [9.753, 3.099, 7.538], [7.844, 7.038, 12.711], [5.626, 4.54, 5.307], [3.855, 8.33, 7.621], [4.02, 8.399, 5.991], [4.667, 7.1, 5.255], [5.421, 1.825, 5.567], [1.115, 1.322, 7.747], [5.405, 0.105, 10.394], [2.792, 3.655, 7.582], [5.012, 0.698, 7.917], [2.661, 8.774, 8.643], [3.067, 4.83, 5.187], [3.546, 4.006, 11.982], [8.626, 5.834, 8.882], [3.999, 5.039, 18.219], [9.466, 5.516, 20.14], [2.348, 1.97, 23.812], [4.446, 2.455, 18.035], [3.604, 6.865, 19.06], [9.515, 8.308, 19.767], [7.597, 8.368, 23.385], [2.346, 5.782, 22.29], [0.597, 8.369, 23.388], [0.598, 3.117, 23.387], [7.598, 6.895, 21.997], [6.532, 8.71, 15.325], [0.596, 9.619, 21.803], [2.438, 8.483, 19.628], [0.598, 1.646, 21.997], [5.848, 7.223, 23.811], [0.598, 4.369, 21.804], [7.632, 4.749, 19.52], [9.345, 9.662, 23.758], [9.138, 3.572, 15.263], [2.316, 0.407, 20.154], [7.475, 9.786, 18.528], [9.346, 1.97, 23.811], [3.28, 1.388, 15.64], [4.098, 8.368, 23.388], [7.596, 1.645, 21.997], [7.667, 1.313, 19.506], [5.846, 5.781, 22.289], [0.384, 4.424, 17.671], [2.356, 3.208, 19.495], [5.749, 5.417, 20.191], [6.485, 3.015, 19.64], [2.347, 7.221, 23.813], [8.589, 6.279, 15.407], [5.846, 0.532, 22.286], [9.347, 7.221, 23.812], [5.856, 0.434, 20.211], [0.904, 6.935, 15.795], [4.095, 4.367, 21.806], [0.651, 9.652, 19.731], [7.596, 9.618, 21.801], [4.456, 3.719, 19.61], [4.095, 9.618, 21.804], [9.42, 0.484, 20.192], [2.344, 9.663, 23.761], [2.346, 0.532, 22.288], [0.597, 6.896, 21.998], [9.347, 0.533, 22.286], [5.847, 1.972, 23.812], [5.846, 4.413, 23.763], [2.394, 4.532, 14.844], [2.138, 5.781, 20.107], [7.597, 3.117, 23.388], [4.097, 1.645, 21.998], [0.417, 9.521, 17.77], [4.097, 6.894, 22.001], [7.595, 4.368, 21.804], [2.344, 4.412, 23.764], [7.386, 10.148, 16.508], [9.347, 5.782, 22.288], [7.425, 8.354, 19.855], [8.684, 0.477, 15.122], [0.374, 1.617, 16.643], [0.102, 10.222, 15.98], [4.085, 9.896, 19.628], [9.346, 4.411, 23.76], [4.617, 10.065, 17.726], [8.147, 7.956, 14.446], [5.847, 9.663, 23.76], [0.724, 4.261, 19.729], [9.415, 2.91, 17.243], [4.097, 3.117, 23.388], [7.654, 4.704, 15.675], [9.784, 7.058, 17.773], [2.96, 7.436, 17.281], [1.861, 9.339, 15.453], [3.467, 7.487, 14.708], [2.507, 3.236, 16.836], [6.329, 10.19, 13.027], [5.197, 8.123, 19.634], [7.111, 1.82, 13.852], [7.95, 1.512, 17.524], [4.195, 9.976, 14.228], [0.334, 5.172, 14.463], [7.606, 6.768, 18.737], [4.489, 5.487, 13.89], [9.218, 3.046, 19.326], [4.608, 1.126, 16.842], [6.282, 4.109, 14.694], [9.028, 8.804, 16.25], [7.902, 4.444, 17.484], [6.007, 0.901, 15.599]]}, "structure_after_r2SCAN": {"cell_angstrom": [10.5, 10.5, 29.0], "elements": "O O O O O Si O Si O O O O Si O Si O Si O Si O O O O Si O Si Si Si O Si O O O Si O Si Si O Si Si O O Si O O Si O Si O O O O O O O Si Si O O O O Si O O O O O O Si O O Si O O O O Hf O Hf Hf Hf Hf O O O O O O O Hf O O O O O O Hf O Hf Hf O O O O O O Hf O O O O Hf O Hf O O O Hf O Hf O O O O Hf O O O O O Hf Hf Hf O O Hf Hf O O Hf O Hf Hf Hf Ga La O O O La O O La O La La O La O Ga O O O O", "tags": "11101000101010011001111111101001000111111101001000110011101000000100001011211122222121222121112122121111212211212121222222112212221211111211211211111111111111111111", "positions_angstrom": [[3.859, 2.05, 10.132], [2.606, 7.821, 9.928], [5.668, 5.887, 11.82], [7.817, 4.798, 7.953], [0.24, 3.965, 12.014], [1.522, 1.25, 6.202], [5.402, 3.393, 7.696], [4.64, 0.647, 6.333], [7.799, 0.264, 11.116], [2.52, 8.545, 5.382], [4.208, 4.869, 9.674], [1.077, 5.396, 6.683], [4.322, 0.659, 9.389], [9.558, 6.74, 7.914], [8.636, 4.002, 6.796], [9.51, 0.896, 9.212], [2.937, 8.044, 11.524], [3.071, 0.876, 6.088], [10.462, 2.067, 8.555], [4.087, 8.981, 12.018], [1.726, 5.18, 10.26], [7.61, 6.45, 9.934], [4.684, 1.772, 12.77], [0.27, 5.259, 10.925], [10.018, 1.337, 11.755], [2.343, 7.637, 15.704], [6.41, 9.883, 11.393], [1.106, 8.886, 6.099], [10.516, 6.619, 11.799], [4.436, 5.568, 5.701], [0.708, 10.421, 5.639], [0.692, 2.72, 9.841], [4.964, 9.688, 5.699], [10.241, 6.297, 6.494], [1.336, 2.779, 5.596], [0.03, 8.282, 12.098], [3.223, 5.189, 10.884], [9.94, 9.241, 10.898], [3.624, 2.331, 11.749], [9.332, 0.249, 10.699], [6.532, 8.367, 10.945], [9.666, 4.996, 9.822], [2.011, 4.146, 6.229], [1.594, 8.607, 12.231], [1.316, 8.785, 7.726], [4.153, 4.334, 8.18], [2.044, 1.908, 12.038], [5.995, 3.208, 6.172], [0.04, 7.7, 5.716], [4.352, 5.691, 7.322], [3.143, 6.449, 11.918], [9.873, 8.632, 13.52], [7.597, 3.036, 6.066], [9.241, 5.176, 5.827], [2.986, 10.246, 9.247], [0.659, 2.443, 11.428], [6.857, 6.832, 11.349], [9.753, 3.099, 7.538], [7.865, 6.925, 12.63], [5.626, 4.54, 5.307], [3.855, 8.33, 7.621], [4.02, 8.399, 5.991], [4.667, 7.1, 5.255], [5.421, 1.825, 5.567], [1.115, 1.322, 7.747], [5.439, 0.095, 10.35], [2.792, 3.655, 7.582], [5.012, 0.698, 7.917], [2.661, 8.774, 8.643], [3.067, 4.83, 5.187], [3.496, 3.977, 11.935], [8.626, 5.834, 8.882], [3.994, 4.816, 18.061], [9.466, 5.331, 19.968], [2.342, 1.756, 23.641], [4.412, 2.193, 17.985], [3.607, 6.657, 18.92], [9.511, 8.127, 19.595], [7.592, 8.153, 23.214], [2.34, 5.567, 22.119], [0.592, 8.155, 23.217], [0.592, 2.903, 23.216], [7.592, 6.68, 21.826], [6.549, 8.55, 15.196], [0.591, 9.405, 21.632], [2.443, 8.278, 19.47], [0.592, 1.432, 21.827], [5.843, 7.008, 23.64], [0.592, 4.155, 21.634], [7.623, 4.577, 19.36], [9.34, 9.448, 23.588], [9.107, 3.378, 15.11], [2.316, 0.207, 19.985], [7.461, 9.617, 18.393], [9.341, 1.756, 23.64], [3.318, 1.231, 15.51], [4.092, 8.153, 23.218], [7.591, 1.431, 21.826], [7.665, 1.127, 19.367], [5.841, 5.567, 22.118], [0.386, 4.244, 17.482], [2.324, 3.012, 19.336], [5.733, 5.234, 20.02], [6.494, 2.838, 19.473], [2.341, 7.007, 23.643], [8.641, 6.128, 15.306], [5.84, 0.318, 22.116], [9.341, 7.006, 23.642], [5.84, 0.24, 20.047], [0.911, 6.839, 15.609], [4.089, 4.153, 21.635], [0.664, 9.466, 19.562], [7.591, 9.404, 21.631], [4.447, 3.524, 19.476], [4.09, 9.403, 21.633], [9.426, 0.292, 20.028], [2.339, 9.448, 23.591], [2.341, 0.318, 22.117], [0.592, 6.681, 21.828], [9.342, 0.319, 22.115], [5.841, 1.758, 23.641], [5.841, 4.199, 23.593], [2.444, 4.401, 14.784], [2.144, 5.564, 19.946], [7.591, 2.903, 23.217], [4.092, 1.431, 21.828], [0.458, 9.341, 17.608], [4.091, 6.68, 21.83], [7.589, 4.154, 21.634], [2.338, 4.198, 23.594], [7.402, 10.0, 16.385], [9.342, 5.568, 22.118], [7.41, 8.169, 19.699], [8.693, 0.334, 15.013], [0.392, 1.443, 16.483], [0.124, 10.042, 15.821], [4.087, 9.699, 19.447], [9.341, 4.197, 23.59], [4.586, 9.841, 17.532], [8.182, 7.823, 14.366], [5.842, 9.449, 23.59], [0.688, 4.029, 19.565], [9.425, 2.71, 17.082], [4.092, 2.903, 23.218], [7.688, 4.569, 15.556], [9.8, 6.856, 17.658], [2.957, 7.224, 17.142], [1.92, 9.209, 15.342], [3.516, 7.375, 14.603], [2.516, 3.033, 16.737], [6.33, 10.131, 12.977], [5.2, 7.933, 19.471], [7.149, 1.738, 13.752], [7.952, 1.348, 17.397], [4.231, 9.837, 14.176], [0.369, 4.989, 14.413], [7.59, 6.587, 18.58], [4.486, 5.34, 13.864], [9.258, 2.856, 19.169], [4.631, 0.948, 16.729], [6.307, 4.01, 14.576], [9.033, 8.655, 16.151], [7.933, 4.265, 17.348], [6.028, 0.764, 15.508]]}, "run_times": ["melt and quench of 2 cells with the learned potential PET-MAD, 64 runs (164 atoms): 2,234 to 7,259 s each on 4 vCPUs (AMD EPYC, Intel Xeon).", "r²SCAN relaxation, 128 runs (164 atoms): 120 to 1,363 s each on 16 vCPUs (AMD EPYC, Intel Xeon).", "HSE06 single point, 4 runs (164 atoms): 431 to 812 s each on 16 vCPUs (AMD EPYC, Intel Xeon)."]}